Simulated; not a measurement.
{"formula": "TaV2O6", "space_group": "Amm2", "property": "band gap and magnetic moments under pressure", "method": {"name": "r²SCAN+U (U = 1 eV on V), from cells of slightly less and more volume with the shape and atoms relaxed, at 0 K", "program": "dft", "known_error": "In our tests of r²SCAN on nine mostly stiff crystals without moments, the gap's dE/d ln V was on average 1.0 eV from the measured one and its dE/dP 7 meV per GPa, though a soft crystal's error per GPa can be many times that, and those tests say nothing of a magnet's slopes."}, "notes": ["The slopes leave out spin–orbit coupling, which can change them.", "The remaining notes are on the crystal's structure and ground state.", "In our tests on oxides, the gap in r²SCAN with a U missed measured ones by 0.5 eV on average, and was about as often too wide as too narrow.", "r²SCAN+U can choose the wrong magnetic order, or give one to a crystal that really has none.", "With a U, an order of the d orbitals can distort a crystal far more than it really does."], "values": {"gap_slope_with_pressure_meV_per_GPa": -20.9, "gap_slope_with_log_volume_eV": 4.43, "least_direct_gap_slope_with_log_volume_eV": 4.43, "log_moment_slope_with_log_volume": 0.23, "hydrostatic_bulk_modulus_GPa": 212}, "structure": {"cell": {"a": 9.049, "b": 6.5, "c": 6.526}, "sites": [["Ta", "2a", 0, 0, 0], ["Ta", "2b", 0.5, 0, 0.4671], ["V", "4c", 0.1658, 0, 0.4961], ["V", "4c", 0.3328, 0, 0.9718], ["O", "2a", 0, 0, 0.2915], ["O", "2a", 0, 0, 0.684], ["O", "4c", 0.3346, 0, 0.2878], ["O", "4c", 0.3391, 0, 0.697], ["O", "4e", 0.5, 0.195, 0.9948], ["O", "8f", 0.1686, 0.1967, 0.9867]], "relaxed_in": "r²SCAN+U (U = 1 eV on V)", "starting_structure": "a calculated one from the Alexandria database"}, "ground_state": {"method": "r²SCAN+U", "program": "dft", "energy_above_hull_meV_per_atom": 7, "band_gap_eV": 0.38, "band_gap_with_spin_orbit_eV": 0.38, "magnetic_order": "ferromagnetic"}, "notes_on_the_results": {"notes": ["With 1% less and more volume (steps of 0.01 in ln V), and the shape and atoms relaxed, in the same magnetic order, the pressure changes by +2.19 and −2.05 GPa, which is a bulk modulus of 212 GPa. Each 1% of volume changes a by 0.23%, b by 0.33% and c by 0.44%.", "The r²SCAN+U gap changes by −43 meV when squeezed and by +46 meV when stretched, so dE/d ln V is 4.43 eV and dE/dP is −20.9 meV per GPa.", "The gap stays direct, so the least direct gap has nearly the same slope.", "The integral of the spin density's size, which is 0.38 μB per atom, changes by −0.24% when squeezed and by +0.22% when stretched, so d ln m/d ln V is 0.23. The net moment doesn't change.", "The remaining notes are on the crystal's structure and ground state.", "The crystal's relaxation began in space group P4_2/mnm with 18 atoms in the primitive cell, and didn't keep that symmetry."]}, "run_times": {"this_property": ["r²SCAN+U relaxation in a fixed cell, 8 runs (18 atoms, 192 k-points, spin-polarised): from 26 s (2 steps) to 90 s (7 steps) on 16 vCPUs (AMD EPYC), summing to 7.5 min.", "r²SCAN+U single point with band energies, 3 runs (18 atoms, 192 k-points, bands at 42 k-points, spin-polarised): 23 to 28 s each on 16 vCPUs (AMD EPYC), summing to 75 s.", "Together these used 2.3 vCPU-hours."]}}